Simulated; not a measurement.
{"formula": "SrPd9Ge2", "space_group": "I4_1/amd", "property": "optical response and colour of a metal", "method": {"name": "r²SCAN", "program": "dft", "known_error": "In our tests on 21 metals, its reflectance near 633 nm missed the measured one by 4 percentage points in the median, but by 19 to 28 in copper, TiN and AuAl₂, and in an earlier test by 38 in VN."}, "notes": ["The spectrum is that of independent particles, without local fields or spin–orbit coupling. The free electrons' damping isn't calculated, but taken as 0.1 eV. The transitions between bands are smeared by 0.1 eV, and their lifetimes, which would smooth peaks and dips, are left out.", "A reflectance is a flat surface's at normal incidence, and the colour is that of its mirror reflection in daylight. They and ε are means over polarisations. The film is free-standing and has that mean ε, and the sunlight is AM1.5G. The sphere is far smaller than the wavelength, and a value for a range is a mean over photon energy.", "The lowest plasmon is taken as the first energy at which ε₁ rises through zero with an ε₂ under 2, or under 5 if that zero is sharp."], "values": {"unscreened_plasma_energy_of_free_electrons_eV": 3.18, "least_unscreened_plasma_energy_over_polarisations_eV": 3.06, "polarisation_of_plasmon_and_onset": "along c", "lowest_plasmon_eV": null, "interband_onset_eV": null, "reflectance_percent": {"450 nm": 58, "550 nm": 58, "633 nm": 60, "650 nm": 60}, "permittivity_at_633_nm": {"ε1": -5.6, "ε2": 21}, "interband_ε2": {"0.5 eV": 84, "0.75 eV": 53, "1 eV": 31, "1.25 eV": 28, "1.5 eV": 27, "2 eV": 20, "3 eV": 12, "5 eV": 4.2}, "plasmonic_quality_−ε1/ε2_at_633_nm": 0.27, "colour_CIELAB": {"L*": 81, "a*": 2, "b*": 1, "C*": 2}, "sunlight_absorbed_by_an_opaque_piece_percent": 37, "daylight_through_a_10_nm_film_percent": 23, "width_of_hyperbolic_range_eV": 0.0, "absorption_of_a_small_sphere_in_water_um2_per_um3": {"400 to 700 nm": 16, "700 to 1350 nm": 5.1}, "mean_interband_ε2_from_800_to_2500_nm": 40}, "structure": {"origin_choice": 2, "cell": {"a": 10.904, "c": 6.751}, "sites": [["Sr", "4a", 0, 0.75, 0.125], ["Pd", "4b", 0, 0.25, 0.375], ["Pd", "32i", 0.1232, 0.051, 0.1859], ["Ge", "8d", 0, 0, 0.5]], "relaxed_in": "r²SCAN", "starting_structure": "a calculated one from the Alexandria database"}, "ground_state": {"method": "r²SCAN", "program": "dft", "energy_above_hull_meV_per_atom": 4, "magnetic_order": "none"}, "notes_on_the_results": {"notes": ["The free electrons' plasma energy is 3.18 eV (3.1 across c and 3.4 along c). The plasmon is given for light polarised along c, where the crystal conducts best. That polarisation's ε₁ first rises through zero at 5.84 eV, but with an ε₂ of 3.2 that is too damped to count as a plasmon. With such a loss a zero counts only if its width is under a fifth of its energy, and this one's width is 2.69 eV. That polarisation has no plasmon up to 24 eV.", "For light polarised along c, the ε₂ of the transitions between bands is already over 1 at 0.3 eV, the lowest energy that is looked at, so no onset is given.", "The absorption of a small sphere of it in water has no strong, clear peak between 0.5 and 5 eV, but rises to 97 μm² per μm³ by 5 eV. The sphere's plasmon needs ε₁ near −3.5 and a small ε₂.", "From 6.37 eV to 6.85 eV, ε₁ is negative for one polarisation and positive for another, and that is the widest of several such stretches. But to count as hyperbolic it has to be larger in size than ε₂ in both, and no such range is 0.05 eV wide. Within that stretch it comes nearest at 6.56 eV, where ε is −0.09 + 3.5i across c and 0.33 + 3.5i along c."]}, "run_times": {"this_property": ["r²SCAN single point with independent-particle optics (24 atoms, 160 k-points, 80-point k-mesh for the optics, 421 bands, k·p interpolation between the k-points): 2.8 min on 16 vCPUs (Intel Xeon)."]}}